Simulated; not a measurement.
{"formula": "CuInGa", "space_group": "P4/nmm", "property": "orbital make-up of the electronic states", "method": {"name": "r²SCAN, with Löwdin's projections of the states", "program": "our DFT code", "known_error": "In our tests on 61 crystals, our DFT code and VASP agreed within 0.05 eV on a centre and 1 point on a share nine times in ten, but another choice of orbitals often changes a share by 10 to 60% of itself, and typically moves a centre by 0.1 eV, or by 0.3 for an early metal's d and 0.7 for a metal's p."}, "notes": ["Our DFT code projects the states on free atoms' orbitals, made orthogonal by Löwdin's method, and our own script averages over energy, so counts and shares are approximate.", "A shell's centre is the mean energy of the middle 80% of its filled states, over all its element's atoms, and its marks are the means around their 10% and 90% points. Its count includes its share of the bonds, so a formally empty shell has one too.", "Energies are from the Fermi level, and states are counted down to −12 eV, or −17 for In 5s, In 5p, Ga 4s and Ga 4p. A shell may have gaps between its marks, so its centre is a mean and needn't be a level. Weight in a distant band can pull a mark far out, and the centre too.", "Densities of states are of both spins, and are converged to about 5%, except beside narrow peaks and in dips. Those at the Fermi level are averaged over about 0.1 eV, so beside a steep edge they take in its tail.", "The rest of the states lies in shells that aren't named, such as most elements' outer s, or in no orbital, as between the atoms. Most metals' empty p shells aren't projected on, so their neighbours' counts and shares take in part of that weight.", "These states are calculated without spin–orbit coupling, which would split In 5p."], "structure": {"origin_choice": 2, "cell": {"a": 4.295, "c": 5.969}, "sites": [["Cu", "2c", 0.25, 0.25, 0.2787], ["In", "2a", 0.75, 0.25, 0], ["Ga", "2b", 0.75, 0.25, 0.5]], "relaxed_in": "r²SCAN", "starting_structure": "a calculated one from the Open Quantum Materials Database"}, "values": {"filled_shells": {"Cu 3d": {"electrons_per_atom": 9.7, "centre_eV": -3.73, "lower_mark_eV": -4.5, "upper_mark_eV": -3.0}, "In 5s": {"electrons_per_atom": 1.1, "centre_eV": -5.84, "lower_mark_eV": -9.3, "upper_mark_eV": -1.5}, "In 5p": {"electrons_per_atom": 2.1, "centre_eV": -3.7, "lower_mark_eV": -8.2, "upper_mark_eV": -0.7}, "Ga 4s": {"electrons_per_atom": 1.2, "centre_eV": -6.16, "lower_mark_eV": -9.4, "upper_mark_eV": -1.4}, "Ga 4p": {"electrons_per_atom": 2.1, "centre_eV": -3.48, "lower_mark_eV": -7.9, "upper_mark_eV": -0.7}}, "states_at_the_fermi_level_per_eV_per_atom": 0.31, "mean_states_per_eV_per_atom_in_ranges_from_the_fermi_level": {"−1.5 to 0 eV": 0.34, "−0.3 to 0 eV": 0.32, "0 to 0.3 eV": 0.3, "0 to 1.5 eV": 0.3}, "shares_at_the_fermi_level_percent": {"In 5p": 33, "Ga 4p": 33, "Ga 4s": 10, "Cu 3d": 9, "In 5s": 8, "the rest": 8}, "states_at_the_fermi_level_per_eV_per_atom_of_its_element": {"Cu 3d": 0.082, "In 5s": 0.07, "In 5p": 0.3, "Ga 4s": 0.089, "Ga 4p": 0.3}}, "ground_state": {"method": "r²SCAN", "program": "our DFT code", "energy_above_hull_meV_per_atom": 29, "magnetic_order": "none"}, "notes_on_the_results": {"notes": ["Within 1.5 eV of the Fermi level the density of states, per eV and atom and averaged over about 0.1 eV, is highest (0.39) at the lower end of that range. Within 1.5 eV of the Fermi level it is lowest (0.23) at the upper end of that range."]}, "run_times": {"this_property": ["Our DFT code, r²SCAN single point with density of states (6 atoms, 384 k-points, 2,475-point k-mesh for the density of states): 26 s on 4 vCPUs (AMD EPYC)."]}}